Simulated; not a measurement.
{"formula": "TiV8", "space_group": "C2/m", "property": "vacancy", "of": {"defect": "Ti vacancy", "charge": 0}, "method": {"name": "r²SCAN supercell, relaxed in a fixed cell", "program": "dft", "known_error": "In 25 pure metals the vacancy's energy was 0.3 eV from the measured one on average and up to 1.1 eV off; no alloy or metallic compound was checked, and of magnetic compounds only two oxides, whose O vacancies were 0.3 and 0.9 eV too high."}, "notes": ["It is in an antiferromagnetic supercell of 81 atoms that repeats every 11.3 Å.", "In the compound the chemical potential of Ti is at most its element's, and wherever it is lower, the vacancy costs less by as much.", "The remaining notes are on the crystal's structure and ground state.", "r²SCAN can give a metal moments that are too large, or that the real one lacks, and can choose the wrong order."], "caution": "The crystal's structure or ground state is in some doubt; see the notes after the results.", "values": {"formation_energy_with_its_atom_put_in_its_element_eV": 2.67, "the_same_with_no_atom_moved_eV": 3.11, "element_as": "ω-Ti (space group P6/mmm, lower in r²SCAN than its usual form)", "change_of_net_moment_muB": 0.0}, "structure": {"cell": {"a": 9.151, "b": 4.277, "c": 7.87, "beta": 124.39}, "sites": [["Ti", "2a", 0, 0, 0], ["V", "4i", 0.0032, 0, 0.664], ["V", "4i", 0.3283, 0, 0.6609], ["V", "4i", 0.3342, 0, 0.0078], ["V", "4i", 0.339, 0, 0.341]], "relaxed_in": "r²SCAN", "starting_structure": "a calculated one from the Alexandria database"}, "ground_state": {"method": "r²SCAN", "program": "dft", "energy_above_hull_meV_per_atom": 0, "magnetic_order": "antiferromagnetic"}, "notes_on_the_results": {"notes": ["Relaxing moves the nearest atoms: 14 V by between 0.20 Å inwards and 0.09 Å outwards.", "A learned potential (PET-OMat) gave DFT its first guess, and found no other low minimum by pushing the atoms around this vacancy.", "The remaining notes are on the crystal's structure and ground state.", "The crystal's relaxation moved far from the starting structure.", "The crystal's relaxation began in space group I4/mmm with 9 atoms in the primitive cell, and didn't keep that symmetry."]}, "run_times": {"this_property": ["The learned potential PET-OMat, relaxations of a supercell with a vacancy (80 atoms, 1 defect position): 43 s on 16 vCPUs (AMD EPYC).", "r²SCAN relaxation in a fixed cell, 2 runs (3×3×3 k-mesh, spin-polarised, 4 steps): 3.2 h (80 atoms) and 3.4 h (81 atoms) on 16 vCPUs (Intel Xeon).", "r²SCAN single point, 3 runs (spin-polarised): from 96 s (9 atoms, 243 k-points) to 51 min (80 atoms, 3×3×3 k-mesh) on 16 vCPUs, summing to 60 min.", "r²SCAN single point (80 atoms, 5×5×5 k-mesh, spin-polarised): 2.1 h on 32 vCPUs (Intel Xeon).", "Together these used 189 vCPU-hours.", "Its runs, timed or not, include those on the perfect crystal, but not any shared ones behind its element's energy."]}}